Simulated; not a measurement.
{"formula": "BaTiO3", "space_group": "P4mm", "property": "doping limits", "method": {"name": "r²SCAN supercells of the charged native defects, at one k-point, corrected for their size, and set against HSE06's band edges, with the energies of some that come near setting a limit from a larger supercell of 130 atoms", "program": "VASP 6.6.1, with our DFT code for the band edges and the permittivity, and pydefect 0.10.1 for the correction", "known_error": "Where two crystals' limits differed by 0.75 eV or more, the one with the lower value had reached the higher measured carrier density in 26 of 26 p-type pairs, mostly against three oxides, and 36 of 47 n-type ones, and in wide gaps the limits can be too hopeful by 0.7 eV or more."}, "notes": ["A limit is the Fermi level at which the first of these native defects costs nothing, and says nothing of whether a dopant dissolves or is shallow.", "Aligned by the mean electrostatic potential, HSE06's valence-band top lies 0.71 eV below r²SCAN's, and its conduction-band bottom 0.42 eV above r²SCAN's, whose gap is 2.18 eV with the supercell's settings. HSE06 can make a gap this wide too narrow, and both limits too hopeful. In our tests the limits were up to 0.7 eV too hopeful in main-group oxides and nitrides, and the gaps fell shortest in salts, while those of titanates and a tantalate were about right. The chemical potentials are bounded by the crystal's competing phases, calculated in our DFT code with r²SCAN at 0 K, and by O₂ at 1000 K and 1 bar, with free energies from CODATA and the NIST-JANAF tables. Any lower form of its own formula is ignored.", "The remaining notes are on the crystal's structure and ground state.", "The gap in r²SCAN is typically 20 to 30% too narrow, by our tests."], "caution": "Some of these results are doubtful; see the notes after them.", "values": {"host_band_gap_eV": 3.31, "p_type_limit_above_valence_band_eV": 0.86, "n_type_limit_below_conduction_band_eV": -0.92, "growth_for_these_limits": "the best for each doping"}, "structure": {"cell": {"a": 3.972, "c": 4.113}, "sites": [["Ba", "1a", 0, 0, 0], ["Ti", "1b", 0.5, 0.5, 0.4819], ["O", "1b", 0.5, 0.5, 0.0391], ["O", "2c", 0.5, 0, 0.5222]], "relaxed_in": "r²SCAN", "starting_structure": "a measured one from the Crystallography Open Database"}, "ground_state": {"method": "r²SCAN", "program": "our DFT code", "energy_above_hull_meV_per_atom": 0, "magnetic_order": "none"}, "notes_on_the_results": {"notes": ["By its imaginary polar vibration the perfect crystal would distort at 0 K, and these numbers are for the undistorted form.", "The limits are from vacancies of Ba, Ti and O; interstitial Ba, Ti and O; the antisites O on Ba, O on Ti, Ba on O, Ti on O and Ti on Ba. Net charges are in brackets, with any spin. With its electrons paired, each is taken at its usual charges, or, if it has none, at growing charges of both signs, up to one that is too great for it, and beyond 4 only as far as its ions' full charges lead. Unpaired electrons are tried where one of those states has a level for them. A listed state needn't be the defect's stable one anywhere in the gap, and at a high charge may include carriers that the host traps beside it. The supercell has 60 atoms, and its images lie 9.8 Å apart. There, at one mean-value k-point, away from Γ, VASP relaxed 65 defect structures with PBEsol, and then, with r²SCAN, each defect's best at each charge that it held. A relaxation stops, often at its first step in the second functional, once it is predicted to gain under 4 meV more in the first or 8 meV in the second, and that gain is counted. One that runs out of steps may have up to 50 meV left. The size correction (after Kumagai and Oba) uses a static permittivity taken as 21 to over 200 by axis. In our DFT code's perturbation theory with r²SCAN a polar vibration is imaginary, at 129i cm⁻¹, so the crystal has no static permittivity of its own, and that vibration is taken as real and very soft.", "With r²SCAN, VASP also relaxed the defects that come within 0.2 eV of setting a limit in a larger supercell, of 130 atoms whose images lie 12.6 Å apart, and corrected them likewise. That changed their energies by +0.01 eV for the O vacancy (2+) and +0.20 eV for the Ti vacancy (4−). The results include those changes, while the structures and the other defects' energies are the first cell's. The first cell alone gave a p-type limit of 0.87 eV and an n-type limit of −0.87 eV. In our tests, doubling the cell once more moved such defects' pinning levels by 0.03 eV on average, either way, and by 0.16 at most.", "p-type limit: 0.86 eV, counted from the valence-band top into the gap. With the Fermi level there, the O vacancy (2+) costs nothing. This is in the growth that favours p-type doping most, with chemical potentials, counted from the elements at 0 K, of −4.87 eV for Ba, −8.86 eV for Ti and −1.10 eV for O, in equilibrium with O₂ gas at 1000 K and 1 bar and solid Ba₂TiO₄ from the Materials Project.", "In that growth, with the Fermi level at the valence-band top, the formation energies, in the order in which the donors would pin it, are −1.73 eV for the O vacancy (2+), 0.25 eV for Ti on O (6+), 0.96 eV for interstitial Ti (4+), 2.17 eV for Ti on O (5+, spin 1/2), 0.95 eV for Ti on Ba (2+), 2.97 eV for Ba on O (4+), 4.88 eV for Ti on O (4+), 7.37 eV for interstitial Ba (3+, spin 1/2), 8.90 eV for Ti on O (3+, spin 1/2), 3.40 eV for Ti on Ba (+, spin 1/2), 7.96 eV for interstitial Ba (2+) and 12.29 eV for Ti on O (2+). For a lower form of Ti on O (6+) there is only a rough estimate from PBEsol, by which it would pin the Fermi level later. Around the O vacancy (2+), its nearest Ti (at first 1.82 Å away) moves about 0.4 Å outwards.", "n-type limit: −0.92 eV, counted from the conduction-band bottom into the gap, and so inside the band. Only with the Fermi level there would the Ti vacancy (4−) cost nothing. This is in the growth that favours n-type doping most, with chemical potentials, counted from the elements at 0 K, of −0.58 eV for Ba, −0.27 eV for Ti and −5.39 eV for O, in equilibrium with solid Ti₂O from the Materials Project and solid Ba₂TiO₄ from the Materials Project.", "In that growth, with the Fermi level at the conduction-band bottom, the formation energies, in the order in which the acceptors would pin it, are 3.67 eV for the Ti vacancy (4−), 3.41 eV for the Ba vacancy (2−), 8.12 eV for O on Ba (4−), 10.64 eV for O on Ti (4−), 5.53 eV for interstitial O (2−), 9.77 eV for O on Ba (3−, spin 1/2), 12.38 eV for O on Ti (3−, spin 1/2), 10.24 eV for O on Ba (2−), 7.14 eV for interstitial O (−, spin 1/2), 14.75 eV for O on Ti (2−), 12.27 eV for O on Ba (−, spin 1/2) and 16.39 eV for O on Ti (−, spin 1/2). Around the Ti vacancy (4−), its 5 nearest O (at first 1.82 to 1.99 Å away) move about 0.25 Å outwards.", "O on Ba (2+), O on Ba (+), O on Ti (2+) and O on Ti (+) are left out, since each doesn't hold that charge here, and takes electrons from the valence band or from distant atoms. Ba on O (2+), O on Ti (6−), O on Ti (5−), Ba on O (2−), Ba on O (−), Ti on O (2−) and Ti on O (−) are left out, since each doesn't hold that charge here, and gives electrons to the conduction band or to distant atoms. Whether a defect holds a charge was tested only in PBEsol or r²SCAN, so a state that is left out might be held with the Fermi level between r²SCAN's band edge and HSE06's. The n-type limit lies beyond r²SCAN's own band edge, so such a state could pin the Fermi level sooner. Far inside a band, a charge state that wasn't calculated can form first. So may one that the defect doesn't hold at the band's edge. Such a limit can therefore be too hopeful, by up to about 1 eV.", "Another form of this crystal is 2 meV per atom lower, so this one may be unstable to a distortion that this supercell can't hold."]}, "run_times": {"this_property": ["Our DFT code, r²SCAN single point (5 atoms, 128 k-points): 5 s on 4 vCPUs (AMD EPYC).", "Our DFT code, HSE06 single point (5 atoms, 128 k-points): 11 s on 16 vCPUs (AMD EPYC).", "Our DFT code, r²SCAN single point with band energies (5 atoms, 250 k-points, bands at 4 k-points): 5 s on 4 vCPUs (AMD EPYC).", "Our DFT code, r²SCAN DFPT Γ-point phonons, permittivity and Born charges with their ground state (5 atoms, 250 k-points, further k-points of its own for the field's response): 31 s on 4 vCPUs (Intel Xeon).", "pydefect, finite-size charge corrections, 91 runs: 2 to 4 s each on 4 vCPUs, summing to 4.0 min.", "Its runs, timed or not, include those on the perfect crystal, and any on an element, but not those behind its hull of competing phases."]}}